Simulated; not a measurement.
{"series": "Asymmetric high-angle grain boundaries in Al3Lu (L12)", "what_changes": "the misorientation and the plane, drawn at random from those that fit a small cell, and not from a real film's", "about": "These values are gathered from the members' own records, and the series may have further members that aren't given here. A pair of members is compared in the methods that have both. The methods disagree on it if two put it in opposite orders, each by more than any stated margin, and it's otherwise too close to tell if one is within that margin. Signs are counted likewise. A percentage is null where the mean size is within the margin. Agreement between methods doesn't show that they're right.", "quantities": [{"quantity": "the specific resistance at 300 K, in fΩ m²", "methods_and_checks": ["Plane-wave DFT, of one flat boundary in a small repeat, which r²SCAN relaxed from learned potentials' proposals. A resistance is from the Landauer transmission, and leaves out the perfect crystals' ballistic one. We found no usable measurement of the resistance of a boundary or fault in such a compound. On elemental metals' clean boundaries this method missed its lab check, as in earlier studies, since real polycrystals resisted up to several times as much. These energies haven't been compared with measurements."], "members": [{"member": "asymmetric 27.8° boundary (2 -8 7)/(-10 4 1) (Σ13)", "note": "Fewer than two of the independent searches ended on a form that r²SCAN puts within 0.03 J/m² of this one, so a lower one may well exist.", "r²SCAN": 1.82, "PBEsol": 1.76, "LAK": 1.83}, {"member": "asymmetric 35.4° boundary (1 -4 1)/(-11 -4 5) (Σ27)", "r²SCAN": 1.77, "PBEsol": 1.72, "LAK": 1.77}, {"member": "asymmetric 43.2° boundary (5 -8 4)/(-10 -2 1) (Σ35)", "note": "In r²SCAN another form, within 0.02 J/m² of this one, resists 11% more.", "r²SCAN": 1.87, "PBEsol": 1.82, "LAK": 1.88}, {"member": "asymmetric 48.2° boundary (5 -7 1)/(-1 -1 1) (Σ15)", "note": "In r²SCAN another form, within 0.02 J/m² of this one, resists 7% more.", "r²SCAN": 1.99, "PBEsol": 1.94, "LAK": 1.99}, {"member": "asymmetric 48.9° boundary (1 -4 0)/(-10 -2 7) (Σ51)", "note": "In r²SCAN another form, within 0.02 J/m² of this one, resists 6% less.", "r²SCAN": 1.95, "PBEsol": 1.88, "LAK": 1.97}, {"member": "asymmetric 61.9° boundary (1 -5 5)/(-7 -1 1) (Σ17)", "note": "Atoms in the middle between the two boundaries lie up to 0.2 Å from the crystal's sites, so the junction is strained where it meets the perfect crystals, and a longer cell may give other values.", "r²SCAN": 1.78, "PBEsol": 1.73, "LAK": 1.78}], "agreement": {"margin": 0.06, "all methods": {"on_each_member's_sign": {"agree": 6, "disagree": 0}, "on_each_pair's_order": {"agree": 9, "disagree": 0, "too_close_to_tell": 6}}, "PBEsol against r²SCAN": {"on_each_member's_sign": {"agree": 6, "disagree": 0}, "on_each_pair's_order": {"agree": 9, "disagree": 0, "too_close_to_tell": 6}, "mean_difference": -0.055, "mean_absolute_difference_as_percent_of_the_mean_size": 3.0, "mean_absolute_difference_in_changes_between_members_as_percent_of_their_mean_size": 7.8}, "LAK against r²SCAN": {"on_each_member's_sign": {"agree": 6, "disagree": 0}, "on_each_pair's_order": {"agree": 10, "disagree": 0, "too_close_to_tell": 5}, "mean_difference": 0.00667, "mean_absolute_difference_as_percent_of_the_mean_size": 0.4, "mean_absolute_difference_in_changes_between_members_as_percent_of_their_mean_size": 8.4}}}, {"quantity": "the energy, in J/m²", "methods_and_checks": ["Plane-wave DFT, of one flat boundary in a small repeat, which r²SCAN relaxed from learned potentials' proposals. A resistance is from the Landauer transmission, and leaves out the perfect crystals' ballistic one. We found no usable measurement of the resistance of a boundary or fault in such a compound. On elemental metals' clean boundaries this method missed its lab check, as in earlier studies, since real polycrystals resisted up to several times as much. These energies haven't been compared with measurements."], "members": [{"member": "asymmetric 27.8° boundary (2 -8 7)/(-10 4 1) (Σ13)", "note": "Fewer than two of the independent searches ended on a form that r²SCAN puts within 0.03 J/m² of this one, so a lower one may well exist.", "r²SCAN": 1.03, "PBEsol": 1.01, "RPBE": 0.82}, {"member": "asymmetric 35.4° boundary (1 -4 1)/(-11 -4 5) (Σ27)", "r²SCAN": 1.06, "PBEsol": 1.07, "RPBE": 0.84}, {"member": "asymmetric 43.2° boundary (5 -8 4)/(-10 -2 1) (Σ35)", "note": "In r²SCAN another form, within 0.02 J/m² of this one, resists 11% more.", "r²SCAN": 1.02, "PBEsol": 1.03, "RPBE": 0.79}, {"member": "asymmetric 48.2° boundary (5 -7 1)/(-1 -1 1) (Σ15)", "note": "In r²SCAN another form, within 0.02 J/m² of this one, resists 7% more.", "r²SCAN": 0.96, "PBEsol": 0.95, "RPBE": 0.75}, {"member": "asymmetric 48.9° boundary (1 -4 0)/(-10 -2 7) (Σ51)", "note": "In r²SCAN another form, within 0.02 J/m² of this one, resists 6% less.", "r²SCAN": 1.04, "PBEsol": 1.05, "RPBE": 0.82}, {"member": "asymmetric 61.9° boundary (1 -5 5)/(-7 -1 1) (Σ17)", "note": "Atoms in the middle between the two boundaries lie up to 0.2 Å from the crystal's sites, so the junction is strained where it meets the perfect crystals, and a longer cell may give other values.", "r²SCAN": 0.75, "PBEsol": 0.74, "RPBE": 0.6}], "agreement": {"margin": 0.03, "all methods": {"on_each_member's_sign": {"agree": 6, "disagree": 0}, "on_each_pair's_order": {"agree": 10, "disagree": 0, "too_close_to_tell": 5}}, "PBEsol against r²SCAN": {"on_each_member's_sign": {"agree": 6, "disagree": 0}, "on_each_pair's_order": {"agree": 10, "disagree": 0, "too_close_to_tell": 5}, "mean_difference": -0.00167, "mean_absolute_difference_as_percent_of_the_mean_size": 1.2, "mean_absolute_difference_in_changes_between_members_as_percent_of_their_mean_size": 12.8}, "RPBE against r²SCAN": {"on_each_member's_sign": {"agree": 6, "disagree": 0}, "on_each_pair's_order": {"agree": 10, "disagree": 0, "too_close_to_tell": 5}, "mean_difference": -0.207, "mean_absolute_difference_as_percent_of_the_mean_size": 21.2, "mean_absolute_difference_in_changes_between_members_as_percent_of_their_mean_size": 24.4}}}]}